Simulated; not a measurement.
{"formula": "Na3Ce2ScSe6", "space_group": "C2/m", "property": "relaxed structure and formation energy", "method": {"name": "r²SCAN+rVV10", "program": "dft", "known_error": "On compounds with a large volume per atom in our tests, it missed measured formation enthalpies by 0.06 eV per atom and volumes by 1.7% on average. Its competing phases and elements may have used any of our builds. Put on one zero, their energies agreed within 0.13 meV per atom in nine of ten, but about one magnetic run in fifty ended in another state."}, "notes": ["A learned potential took the relaxation's first steps, and DFT finished it. No distortion of lower symmetry was looked for, except any that an order of spins or orbitals brings, so the crystal may be unstable against one.", "The hull is built from a list of measured and predicted phases of these elements, in the same method. Most of those were relaxed by a learned potential and then loosely by DFT, which in a few left the potential's cell as it was.", "In our tests the cohesive energies of 22 transition metals missed by 0.4 eV per atom on average, and a compound carries its elements' errors in proportion.", "A label such as Na1 counts that element's sites, in the structure's order.", "The formation energy is relative to bcc Na, fcc Ce, hcp Sc (ferromagnetic in r²SCAN+rVV10, unlike the real metal; the moments lower that metal by about 40 meV per Sc atom) and trigonal Se.", "Our list of phases has no other structure of this formula, so none was compared.", "r²SCAN leaves the 4f electron of trivalent Ce at the Fermi level, which can make an insulator a metal. A partly filled 4f shell has several states in r²SCAN, and a calculation can end in one that is up to 0.1 eV per atom above the lowest.", "Beside the open 4f shell of trivalent Ce, Eu or Yb, the gap in r²SCAN+rVV10 usually opens at the 4f levels, and was 4 to 8 times too narrow in our tests on five oxides.", "r²SCAN+rVV10 can choose the wrong magnetic order, or give one to a crystal that really has none.", "The moment on Ce is the spin alone, without the orbital moment, which opposes the spin and is usually larger."], "caution": "Some of these results are doubtful; see the notes after them.", "structure": {"cell": {"a": 7.232, "b": 12.534, "c": 7.259, "beta": 109.51}, "sites": [["Na", "2a", 0, 0, 0], ["Na", "4g", 0, 0.3312, 0], ["Ce", "4h", 0, 0.1664, 0.5], ["Sc", "2d", 0, 0.5, 0.5], ["Se", "4i", 0.2658, 0, 0.7317], ["Se", "8j", 0.2345, 0.3435, 0.734]], "relaxed_in": "r²SCAN+rVV10", "before_relaxation": {"source": "a calculated one from the Alexandria database", "space_group": "C2/m", "cell": {"a": 7.247, "b": 12.558, "c": 7.376, "beta": 109.2}, "sites": [["Na", "2a", 0, 0, 0], ["Na", "4g", 0, 0.3321, 0], ["Ce", "4h", 0, 0.1666, 0.5], ["Sc", "2d", 0, 0.5, 0.5], ["Se", "4i", 0.2619, 0, 0.7282], ["Se", "8j", 0.2344, 0.3424, 0.7303]]}}, "values": {"formation_energy_eV_per_atom": -1.895, "energy_above_hull_meV_per_atom": 20, "cohesive_energy_eV_per_atom": 4.6, "band_gap_eV": 0.73, "gap_is_direct": true, "least_direct_gap_eV": 0.73, "density_g_per_cm3": 4.65, "volume_Å3_per_atom": 25.84, "magnetic_order": "antiferromagnetic", "kind_of_order_is_decided_in_this_method": false, "net_moment_μB_per_formula_unit": 0.0, "dimensions_of_bonding": 3, "is_polar": false, "nearest_neighbours_Å": {"Sc–Se": 2.76, "Ce–Se": 2.95, "Na–Se": 2.96}, "neighbours": {"Na1": "6 Se (4 at 2.96 and 2 at 3.16 Å) [NaSe₆ octahedron, angles 83 to 97°]", "Na2": "6 Se (2 at 2.97, 2 at 2.99 and 2 at 3.12 Å) [NaSe₆ octahedron, angles 82 to 94°]", "Ce": "6 Se (2 at 2.95 and 4 at 2.96 Å) [CeSe₆ octahedron, angles 83 to 94°]", "Sc": "6 Se (2 at 2.76 and 4 at 2.77 Å) [ScSe₆ octahedron]", "Se1": "1 Sc at 2.76 Å, 2 Ce at 2.95 Å and 3 Na (2 at 2.99 and 1 at 3.16 Å)", "Se2": "1 Sc at 2.77 Å, 2 Ce at 2.96 Å and 3 Na (1 at 2.96, 1 at 2.97 and 1 at 3.12 Å)"}, "lowest_mixture_of_other_formulas": [{"formula": "NaCeSe2", "space_group": "R-3m", "share_of_atoms": 0.667, "formation_energy_eV_per_atom": -1.948, "structure_is_from": "the Materials Project"}, {"formula": "NaScSe2", "space_group": "R-3m", "share_of_atoms": 0.333, "formation_energy_eV_per_atom": -1.847, "structure_is_by_analogy": true}], "energy_above_that_mixture_meV_per_atom": 20}, "notes_on_the_results": {"notes": ["The lowest orders that were compared lie within 1 meV per magnetic atom of each other, so in this method the crystal would order only below about 10 K, if at all, unless other pairs of spins couple more strongly.", "Through its 6 Se, each Na shares edges with 6 Na, 4 Ce and 2 Sc, and corners with 4 Ce and 2 Sc. Through its 6 Se, Ce shares edges with 6 Na, 3 Ce and 3 Sc, and corners with 6 Na. Through its 6 Se, Sc shares edges with 6 Na and 6 Ce, and corners with 6 Na.", "The magnetic order is undecided, since the lowest states are too close to rank with confidence.", "The gap depends on the order: in r²SCAN+rVV10 and on the same k-points, another state, with a net moment of 2.0 μB per formula unit, has a gap that is 0.10 eV narrower.", "The band gap is direct, at the zone-boundary point k = (0, 1, 0). The valence bands are as high at Γ, to within 0.01 eV. Here k is in the reciprocal axes of the conventional cell."]}, "run_times": {"relaxation_and_ground_state": ["The learned potential PET-MAD, first guess at the structure, which DFT may not use (12 atoms): 10 s on 4 vCPUs (Intel Xeon).", "r²SCAN+rVV10 single point (12 atoms, 32 k-points, spin-polarised): 1.7 min on 4 vCPUs (Intel Xeon).", "r²SCAN+rVV10 single point, 11 runs (spin-polarised): from 20 s (24 atoms, 32 k-points, light settings) to 2.2 min (12 atoms, 192 k-points) on 16 vCPUs, summing to 12 min.", "r²SCAN+rVV10 relaxation (12 atoms, 63 k-points, spin-polarised, 6 steps): 2.5 min on 16 vCPUs (Intel Xeon).", "r²SCAN+rVV10 single point (12 atoms, 4×4×4 k-mesh, light settings): 15 s on 4 vCPUs (Intel Xeon).", "r²SCAN+rVV10 single point, 4 runs (24 atoms, 32 k-points, spin-polarised, light settings): 20 to 47 s each on 16 vCPUs, summing to 2.3 min.", "r²SCAN+rVV10 single point with band energies, 2 runs (12 atoms, 5×5×5 k-mesh, spin-polarised): 46 s (bands at 32 k-points) and 3.5 min (bands at 146 k-points) on 16 vCPUs.", "Together these used 5.7 vCPU-hours."]}}